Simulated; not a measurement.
{"subject": "A step of wet etching: the Si–C bond of Si(CH₂SiH₃)₂(OH)–CH₂SiH₃, attacked in water by F⁻, with 3 further water molecules", "context": "The cluster is a free molecule that stands for one site of SiC or SiCO, with no lattice to hold it. The etchant is met in ammonium fluoride and buffered HF. Clusters and etchants are crossed systematically, so this needn't be a workable etch, and one step's rate isn't a film's etch rate.", "cluster_smiles": "O[Si:1](C[SiH3])(C[SiH3])[CH2:2][SiH3]", "etchant_smiles": "[F-:3]", "numbered_atoms": "1 is the centre, 2 leaves it, and 3 or an atom like it attacks. Protons on N, O, S and halogens are free to move, so the names are of the starting forms.", "total_charge": -1, "method": {"search": "A learned potential (OrbMol-v2), with a correction for the solvent that we fitted to DFT, searched at random for the complexes, intermediates and saddles, with protons passing directly or by way of the other molecules. It kept only paths on which the named etchant breaks the named bond, though a water may bind the centre too, and which leave the cluster's other bonds whole. So an attack by another of the molecules, on another bond or on a capping group may be faster. Most of that search ran on a quicker network that we taught to copy the potential, which then refined the lowest. All structures are closed shells, so no path by way of radicals, or of the solid's own electrons and holes, was searched.", "structures_and_vibrations": "B3LYP-D4 in PySCF, in a C-PCM continuum of water with SMD's radii (but at least 2 Å for metals), then converged the lowest candidates, followed each saddle downhill to both its ends by relaxations in short steps, and gave the vibrations, by differences of its forces. Its basis is def2-SVP on H to F, and def2-TZVP on heavier atoms without the main groups' f functions, with diffuse functions on N, chalcogens and halogens. Every structure, vibration and energy here is from DFT or beyond. ", "energies": "Final energies are single points by PySCF, in the def2-TZVPD basis with density fitting, in SMD's continuum of water at 25 °C, with SMD18's radii for Br and I and at least 2 Å for each metal. Elements past Kr have def2's scalar-relativistic core potentials, and there is no other relativity, no spin–orbit coupling and no counterpoise correction. The second continuum is C-PCM, with 1.2 times the van der Waals radii (1.32 Å for H, and at least 2.4 Å for metals) and no surface tensions. The values in a vacuum are on the same structures. There most ions with two or more negative charges don't bind their last electrons, which only the basis holds in. CCSD(T) is a composite estimate of its basis limit in a vacuum, with ωB97M-V's solvation energy added: Hartree–Fock in quadruple zeta, MP2's correlation extrapolated from triple and quadruple zeta (both by PySCF), and Psi4's DLPNO-CCSD(T) less its local MP2 in triple zeta, with its normal cut-offs, but for a tight one on pairs and looser ones on triples. The bases are jun-cc-pV(n+d)Z for H, B to F and Al to Cl, cc-pwCVnZ for the d block, and aug-cc-pwCVnZ less its highest diffuse shell for the heavier p block, with core potentials from Cu on. The d block's outer cores and the heavier p block's d shells are correlated, and other cores are frozen. On 14 small reactions of ours, the local approximation was 0.014 eV (0.6% of their mean size) from canonical CCSD(T) on average, and at most 0.04 eV (3%), and bound every complex a little too weakly.", "charges_and_bond_orders": "Charges, Wiberg's bond orders (both in intrinsic atomic orbitals) and frontier levels are ωB97M-V's in SMD. Atoms are numbered by their lines in that point's own structure, and angles are in degrees.", "free_energies": "A free energy adds to each method's energy the zero-point and thermal terms of a rigid rotor and harmonic oscillator, with Grimme's free-rotor entropy for soft modes, at 1 mol/L. Each state is the lowest arrangement that was found for it, with no symmetry number or entropy of conformers, so values are for one bond. Changes of conformer and of hydrogen bonds, the moves of protons away from an intermediate's centre or within the reactants' and products' complexes, and a metal's uptake of water are all taken to be fast.", "barriers_and_rates": "The barrier is the largest rise in free energy along the path, from the separate reactants, their complex, or any intermediate that is reached before that rise's top. B3LYP-D4, with estimated thermal terms, judges which minima off the path are so reached. But where such a minimum seemed deep enough to raise the barrier, and its way in lay within about 30 kJ/mol of that top, ωB97M-V at 25 °C settles it for all methods. Every method's barrier is along the path that is lowest by ωB97M-V, which needn't be its own lowest. Rates are Eyring's, with no tunnelling or recrossing. The continuum is that of pure water at 25 °C at every temperature, which is a rough stand-in for a hot or concentrated bath, and its own entropy is counted in the energy. Bringing molecules together costs a gas's entropy here, so a barrier from the separate reactants probably grows too fast with temperature, by roughly 15 kJ/mol in 100 K, and these rates give no reliable activation energy."}, "known_errors": "These calculations missed their check against measurements, in every method. On 31 measured rates of molecules in water, ωB97M-V's barriers are 13 kJ/mol (17%) off on average, which is over a hundredfold in rate. It orders 49 of 53 clearly different pairs of molecules' rates rightly, but its differences are about as far off as the measured ones are large. Against 19 etch rates of Si, Ge and their compounds, each taken as one site's barrier, it's 27 kJ/mol (30%) off, and orders only 16 of 21 clear pairs rightly, so it doesn't predict selectivities. Its 22 activation energies are 30 kJ/mol (51%) too low on average. No molecule tested an oxidation, fluoride's attack on Si, or any bond of Si or Ge but Si–O, and nothing tested HfO₂, ZrO₂, a low-k film or any III–V compound but AlN. In our own tests, three new searches in place of the one, with an earlier and less thorough way of following them up, moved 102 barriers by 4 kJ/mol (6%) on average, 13 of them by over 10, and by at most 26. Converging and vibrating the structures again in a triple-zeta basis on every atom moved 21 smaller cases' barriers by 1.2 kJ/mol (1.4%) on average, and by at most 4. The forces leave out the grid's response. Adding it, on a finer grid, moved 34 structures' free energies by 0.3 kJ/mol on average (0.4% of a typical barrier), and by at most 3.", "separate_reactants": {"about": "The zero of every level is the cluster alone at 1 mol/L, and the etchant together with its waters at 1 mol/L, each in the continuum.", "cluster": {"centre": "Si2", "centre's_charge": 1.58, "centre's_neighbours": [{"atoms": "Si2–C7", "group": "CH₂(Si), which leaves", "length_ang": 1.87, "bond_order": 0.8, "charge": -1.1}, {"atoms": "Si2–O1", "group": "OH", "length_ang": 1.674, "bond_order": 0.75, "charge": -0.9, "hydrogen_bonds_accepted": 0, "angle_from_the_leaving_atom": 110}, {"atoms": "Si2–C3", "group": "CH₂(Si)", "length_ang": 1.864, "bond_order": 0.82, "charge": -1.09, "angle_from_the_leaving_atom": 111}, {"atoms": "Si2–C5", "group": "CH₂(Si)", "length_ang": 1.869, "bond_order": 0.8, "charge": -1.11, "angle_from_the_leaving_atom": 110}], "highest_filled_eV": -10.087, "lowest_empty_eV": 0.95}, "etchant_with_its_waters": {"molecules": "F⁻ + 3 H₂O", "highest_filled_eV": -11.043, "imaginary_modes_counted_as_real_per_cm": ["44i"]}}, "mechanism": "associative: the centre takes a new group, and the bond breaks afterwards", "lowest_path_found": [{"point": "the reactants' complex", "molecules": "Si₄C₃H₁₆O + F⁻ + 3 H₂O", "free_energy_at_25_C_kJ_per_mol": {"ωB97M-V": 22.0, "PBE0-D3(BJ)": 19.7, "r²SCAN-D4": 16.5, "LC-ωPBE-D3(BJ)": 25.3, "ωB97M-V in C-PCM": 22.7}, "energy_without_thermal_terms_by_ωB97M-V_kJ_per_mol": -45.8, "centre": "Si2", "centre's_charge": 1.57, "centre's_neighbours": [{"atoms": "Si2–C7", "group": "CH₂(Si), which leaves", "length_ang": 1.873, "bond_order": 0.79, "charge": -1.1}, {"atoms": "Si2–O1", "group": "OH", "length_ang": 1.66, "bond_order": 0.77, "charge": -0.91, "hydrogen_bonds_accepted": 1, "angle_from_the_leaving_atom": 110}, {"atoms": "Si2–C3", "group": "CH₂(Si)", "length_ang": 1.871, "bond_order": 0.8, "charge": -1.1, "angle_from_the_leaving_atom": 110}, {"atoms": "Si2–C5", "group": "CH₂(Si)", "length_ang": 1.869, "bond_order": 0.81, "charge": -1.09, "angle_from_the_leaving_atom": 109}]}, {"point": "saddle 1", "what": "Between the two ends of its descents, Si2–F9 forms.", "unstable_mode_per_cm": "91i", "that_mode_mostly_changes": ["Si2–F9"], "free_energy_at_25_C_kJ_per_mol": {"ωB97M-V": 59.6, "PBE0-D3(BJ)": 68.9, "r²SCAN-D4": 61.8, "LC-ωPBE-D3(BJ)": 69.6, "ωB97M-V in C-PCM": 65.6}, "energy_without_thermal_terms_by_ωB97M-V_kJ_per_mol": -6.5, "note": "By ωB97M-V, with the thermal terms, it lies under a neighbouring minimum, and so is no barrier from that side.", "centre": "Si2", "centre's_charge": 1.54, "centre's_neighbours": [{"atoms": "Si2–C7", "group": "CH₂(Si), which leaves", "length_ang": 1.88, "bond_order": 0.81, "charge": -1.07}, {"atoms": "Si2–O1", "group": "OH", "length_ang": 1.756, "bond_order": 0.59, "charge": -0.9, "hydrogen_bonds_accepted": 1, "angle_from_the_leaving_atom": 94}, {"atoms": "Si2–C3", "group": "CH₂(Si)", "length_ang": 1.885, "bond_order": 0.8, "charge": -1.07, "angle_from_the_leaving_atom": 119}, {"atoms": "Si2–C5", "group": "CH₂(Si)", "length_ang": 1.885, "bond_order": 0.81, "charge": -1.07, "angle_from_the_leaving_atom": 119}, {"atoms": "Si2–F9", "group": "F", "length_ang": 2.225, "bond_order": 0.19, "charge": -0.66, "hydrogen_bonds_accepted": 2, "angle_from_the_leaving_atom": 83}]}, {"point": "intermediate 1", "what": "an adduct", "molecules": "Si₄C₃H₁₆OF⁻ + 3 H₂O", "free_energy_at_25_C_kJ_per_mol": {"ωB97M-V": 64.3, "PBE0-D3(BJ)": 71.8, "r²SCAN-D4": 62.9, "LC-ωPBE-D3(BJ)": 76.6, "ωB97M-V in C-PCM": 59.9}, "energy_without_thermal_terms_by_ωB97M-V_kJ_per_mol": -14.1, "centre": "Si2", "centre's_charge": 1.56, "centre's_neighbours": [{"atoms": "Si2–C7", "group": "CH₂(Si), which leaves", "length_ang": 1.904, "bond_order": 0.78, "charge": -1.07}, {"atoms": "Si2–O1", "group": "OH", "length_ang": 1.881, "bond_order": 0.45, "charge": -0.85, "hydrogen_bonds_accepted": 2, "angle_from_the_leaving_atom": 91}, {"atoms": "Si2–C3", "group": "CH₂(Si)", "length_ang": 1.898, "bond_order": 0.78, "charge": -1.06, "angle_from_the_leaving_atom": 121}, {"atoms": "Si2–C5", "group": "CH₂(Si)", "length_ang": 1.902, "bond_order": 0.78, "charge": -1.07, "angle_from_the_leaving_atom": 119}, {"atoms": "Si2–F9", "group": "F", "length_ang": 1.804, "bond_order": 0.41, "charge": -0.7, "hydrogen_bonds_accepted": 0, "angle_from_the_leaving_atom": 89}]}, {"point": "saddle 2", "what": "Between the two ends of its descents, Si2–C7 breaks and H13 moves from O1 to C7.", "unstable_mode_per_cm": "292i", "that_mode_mostly_changes": ["C7–H13"], "free_energy_at_25_C_kJ_per_mol": {"ωB97M-V": 145.2, "PBE0-D3(BJ)": 150.2, "r²SCAN-D4": 138.6, "LC-ωPBE-D3(BJ)": 167.2, "ωB97M-V in C-PCM": 138.3}, "energy_without_thermal_terms_by_ωB97M-V_kJ_per_mol": 78.3, "centre": "Si2", "centre's_charge": 1.7, "centre's_neighbours": [{"atoms": "Si2–C7", "group": "CH₂(Si), which leaves", "length_ang": 2.715, "bond_order": 0.17, "charge": -1.2}, {"atoms": "Si2–O1", "group": "OH", "length_ang": 1.676, "bond_order": 0.7, "charge": -0.88, "hydrogen_bonds_accepted": 2, "angle_from_the_leaving_atom": 73}, {"atoms": "Si2–C3", "group": "CH₂(Si)", "length_ang": 1.863, "bond_order": 0.8, "charge": -1.1, "angle_from_the_leaving_atom": 85}, {"atoms": "Si2–C5", "group": "CH₂(Si)", "length_ang": 1.864, "bond_order": 0.8, "charge": -1.1, "angle_from_the_leaving_atom": 87}, {"atoms": "Si2–F9", "group": "F", "length_ang": 1.685, "bond_order": 0.54, "charge": -0.6, "hydrogen_bonds_accepted": 1, "angle_from_the_leaving_atom": 169}], "other_changing_bonds": [{"atoms": "O1–H13", "length_ang": 1.023, "bond_order": 0.66}, {"atoms": "C7–H13", "length_ang": 1.834, "bond_order": 0.14}]}, {"point": "the products' complex", "molecules": "Si₃C₂H₁₀OF⁻ + SiCH₆ + 3 H₂O", "free_energy_at_25_C_kJ_per_mol": {"ωB97M-V": -42.5, "PBE0-D3(BJ)": -35.2, "r²SCAN-D4": -51.3, "LC-ωPBE-D3(BJ)": -27.2, "ωB97M-V in C-PCM": -48.1}, "energy_without_thermal_terms_by_ωB97M-V_kJ_per_mol": -107.3, "centre": "Si2", "centre's_charge": 1.73, "centre's_neighbours": [{"atoms": "Si2–C7", "group": "CH₃(Si), which leaves", "length_ang": 4.161, "bond_order": 0, "charge": -0.88}, {"atoms": "Si2–O1", "group": "O", "length_ang": 1.589, "bond_order": 0.99, "charge": -1.06, "hydrogen_bonds_accepted": 2}, {"atoms": "Si2–C3", "group": "CH₂(Si)", "length_ang": 1.872, "bond_order": 0.75, "charge": -1.12}, {"atoms": "Si2–C5", "group": "CH₂(Si)", "length_ang": 1.872, "bond_order": 0.75, "charge": -1.12}, {"atoms": "Si2–F9", "group": "F", "length_ang": 1.659, "bond_order": 0.56, "charge": -0.61, "hydrogen_bonds_accepted": 0}]}], "barrier": {"at_25_C_kJ_per_mol": {"ωB97M-V": 145.2, "PBE0-D3(BJ)": 150.2, "r²SCAN-D4": 138.6, "LC-ωPBE-D3(BJ)": 167.2, "ωB97M-V in C-PCM": 138.3}, "range_over_the_methods_kJ_per_mol": 28.9, "that_range_as_percent_of_ωB97M-V's_barrier": 20, "by_ωB97M-V_it_runs": "from the separate reactants to saddle 2", "its_parts_by_ωB97M-V_kJ_per_mol": {"energy_in_a_vacuum": -33.4, "the_continuum": 111.7, "zero_point_energy": 6.4, "thermal_enthalpy": -3.1, "minus_T_times_entropy": 63.7}, "the_same_rise_by_the_structures'_B3LYP-D4_kJ_per_mol": 171.4}, "rates": [{"celsius": 25, "barrier_by_ωB97M-V_kJ_per_mol": 145.2, "log10_of_the_rate_per_second_with_1_mol_per_L_of_etchant": {"ωB97M-V": -12.6, "PBE0-D3(BJ)": -13.5, "r²SCAN-D4": -11.5, "LC-ωPBE-D3(BJ)": -16.5, "ωB97M-V in C-PCM": -11.4}, "log10_of_the_dilute_rate_constant_from_the_separate_reactants_by_ωB97M-V_L_per_mol_s": -12.6}, {"celsius": 80, "barrier_by_ωB97M-V_kJ_per_mol": 156.6, "log10_of_the_rate_per_second_with_1_mol_per_L_of_etchant": {"ωB97M-V": -10.3, "PBE0-D3(BJ)": -11.0, "r²SCAN-D4": -9.3, "LC-ωPBE-D3(BJ)": -13.5, "ωB97M-V in C-PCM": -9.3}}], "another_path": {"mechanism": "direct: no adduct of the new group was found to lie on the path", "points": ["the reactants' complex", {"point": "saddle 3", "what": "Between the two ends of its descents, Si2–F9 forms, Si2–C7 breaks and H13 moves from O1 to C7.", "unstable_mode_per_cm": "296i", "that_mode_mostly_changes": ["C7–H13"], "free_energy_at_25_C_kJ_per_mol": {"ωB97M-V": 146.0, "PBE0-D3(BJ)": 151.8, "r²SCAN-D4": 141.7, "LC-ωPBE-D3(BJ)": 166.9, "ωB97M-V in C-PCM": 143.5}, "energy_without_thermal_terms_by_ωB97M-V_kJ_per_mol": 86.6, "centre": "Si2", "centre's_charge": 1.71, "centre's_neighbours": [{"atoms": "Si2–C7", "group": "CH₂(Si), which leaves", "length_ang": 2.766, "bond_order": 0.17, "charge": -1.2}, {"atoms": "Si2–O1", "group": "OH", "length_ang": 1.667, "bond_order": 0.72, "charge": -0.9, "hydrogen_bonds_accepted": 1, "angle_from_the_leaving_atom": 72}, {"atoms": "Si2–C3", "group": "CH₂(Si)", "length_ang": 1.86, "bond_order": 0.8, "charge": -1.1, "angle_from_the_leaving_atom": 86}, {"atoms": "Si2–C5", "group": "CH₂(Si)", "length_ang": 1.858, "bond_order": 0.81, "charge": -1.09, "angle_from_the_leaving_atom": 87}, {"atoms": "Si2–F9", "group": "F", "length_ang": 1.698, "bond_order": 0.52, "charge": -0.58, "hydrogen_bonds_accepted": 2, "angle_from_the_leaving_atom": 168}], "other_changing_bonds": [{"atoms": "O1–H13", "length_ang": 1.022, "bond_order": 0.67}, {"atoms": "C7–H13", "length_ang": 1.834, "bond_order": 0.14}]}, "the products' complex"], "barrier_at_25_C_kJ_per_mol": {"ωB97M-V": 146.0, "PBE0-D3(BJ)": 151.8, "r²SCAN-D4": 141.7, "LC-ωPBE-D3(BJ)": 166.9, "ωB97M-V in C-PCM": 143.5}}, "net_reaction": {"about": "That bond's reaction with the neutral reagent, between separate molecules in the continuum with no explicit water, each at 1 mol/L but for water, which is pure. Against eight measured equilibria, ωB97M-V's net reactions are 28 kJ/mol (109%) too favourable for the four in which HF replaces a borate's OH, and 6 (47%) off on average for the rest. Against the NBS tables (Wagman et al., J. Phys. Chem. Ref. Data 11, Suppl. 2, 1982), ωB97M-V in SMD hydrates a lone HF 14 kJ/mol (43%) too weakly, and a water 4 kJ/mol (16%) too strongly, which by itself makes the side with HF too high.", "smiles": "F + O[Si](C[SiH3])(C[SiH3])C[SiH3] >> C[SiH3] + O[Si](F)(C[SiH3])C[SiH3]", "free_energy_at_25_C_kJ_per_mol": {"ωB97M-V": -137.7, "PBE0-D3(BJ)": -127.5, "r²SCAN-D4": -143.9, "LC-ωPBE-D3(BJ)": -126.8, "CCSD(T)": -136.3, "ωB97M-V in C-PCM": -142.0}, "energy_without_thermal_terms_by_ωB97M-V_kJ_per_mol": -129.4}, "starts_in_the_search": 8454, "series": ["Si(OH)–CH₂SiH₃, with OH or CH₂SiH₃ on the centre, in which what changes is the number of CH₂SiH₃ groups on the centre", "Si(CH₂SiH₃)₂(OH)–CH₂SiH₃ with each etchant"], "structures_ang": {"the separate cluster": ["O -0.189 2.246 0.253", "Si -0.219 0.607 -0.087", "C 0.137 0.495 -1.913", "Si 1.801 1.100 -2.511", "C 1.088 -0.270 0.922", "Si 1.288 -2.107 0.639", "C -1.911 -0.087 0.301", "Si -2.446 -0.092 2.092", "H -0.343 2.523 1.168", "H 0.032 -0.563 -2.215", "H -0.650 1.054 -2.450", "H 1.996 2.541 -2.203", "H 2.907 0.342 -1.869", "H 1.934 0.930 -3.983", "H 0.870 -0.115 1.994", "H 2.064 0.210 0.727", "H 0.027 -2.834 0.941", "H 1.649 -2.390 -0.776", "H 2.359 -2.673 1.503", "H -1.952 -1.128 -0.069", "H -2.654 0.486 -0.283", "H -3.862 -0.523 2.236", "H -1.604 -1.017 2.895", "H -2.323 1.266 2.688"], "the reactants' complex": ["O 1.116 0.870 0.409", "Si -0.253 0.031 0.830", "C -0.020 -1.788 0.456", "Si -1.432 -2.932 0.888", "C -0.500 0.320 2.659", "Si 0.822 -0.320 3.813", "C -1.734 0.698 -0.104", "Si -1.748 0.547 -1.965", "F 2.351 0.341 -1.733", "O 2.056 2.648 -2.875", "O 0.918 3.539 -0.443", "O 1.449 -1.644 -3.152", "H 1.604 0.623 -0.441", "H 0.881 -2.144 0.987", "H 0.185 -1.902 -0.623", "H -1.101 -4.347 0.570", "H -1.758 -2.860 2.337", "H -2.660 -2.574 0.130", "H -1.463 -0.131 2.958", "H -0.601 1.409 2.819", "H 0.492 -0.020 5.233", "H 0.971 -1.794 3.691", "H 2.143 0.296 3.521", "H -2.637 0.190 0.282", "H -1.843 1.767 0.152", "H -1.574 -0.869 -2.391", "H -0.658 1.341 -2.585", "H -3.037 1.027 -2.535", "H 1.349 2.545 -3.528", "H 2.178 1.736 -2.481", "H 0.931 2.651 -0.024", "H 1.292 3.358 -1.333", "H 0.510 -1.729 -2.930", "H 1.772 -0.883 -2.596"], "saddle 1": ["O 2.152 0.286 -0.252", "Si 0.421 0.034 -0.093", "C -0.153 1.793 -0.454", "Si -0.395 2.874 1.044", "C 0.201 -1.254 -1.452", "Si -0.103 -0.555 -3.153", "C 0.530 -0.548 1.692", "Si 1.118 -2.301 1.922", "F -1.759 -0.297 0.202", "O -2.708 -2.655 0.706", "O 3.597 1.629 1.604", "O -3.646 0.751 -1.235", "H 2.439 0.599 -1.122", "H -1.105 1.787 -1.005", "H 0.600 2.285 -1.094", "H -1.457 2.353 1.943", "H 0.853 2.985 1.849", "H -0.785 4.260 0.658", "H 1.126 -1.854 -1.507", "H -0.629 -1.937 -1.217", "H 0.949 0.429 -3.528", "H -0.099 -1.620 -4.195", "H -1.414 0.140 -3.240", "H 1.255 0.099 2.215", "H -0.439 -0.444 2.200", "H 0.170 -3.285 1.332", "H 2.443 -2.531 1.286", "H 1.256 -2.644 3.365", "H -1.944 -3.217 0.898", "H -2.315 -1.757 0.518", "H 2.980 2.259 2.006", "H 3.048 1.148 0.931", "H -2.902 0.359 -0.698", "H -3.282 0.827 -2.128"], "intermediate 1": ["O -0.830 0.598 0.554", "Si 0.760 -0.382 0.329", "C 0.338 -0.592 -1.509", "Si 1.330 0.473 -2.670", "C 1.805 1.103 0.896", "Si 2.028 1.216 2.739", "C 0.200 -1.672 1.612", "Si -0.518 -3.226 0.882", "F 2.266 -1.344 0.076", "O -1.194 2.818 -0.872", "O -3.124 1.429 -2.371", "O -3.167 -0.403 -0.239", "H -0.964 0.862 1.476", "H -0.727 -0.398 -1.705", "H 0.546 -1.635 -1.804", "H 2.787 0.181 -2.593", "H 1.166 1.926 -2.388", "H 0.922 0.270 -4.090", "H 2.811 1.054 0.447", "H 1.335 2.044 0.566", "H 2.766 0.042 3.280", "H 2.791 2.431 3.144", "H 0.716 1.276 3.443", "H -0.549 -1.256 2.306", "H 1.070 -1.989 2.212", "H -0.951 -4.188 1.936", "H 0.463 -3.941 0.021", "H -1.716 -2.955 0.041", "H -0.377 2.972 -1.369", "H -1.006 1.997 -0.326", "H -3.230 0.707 -1.711", "H -2.444 2.002 -1.950", "H -2.272 -0.080 0.079", "H -3.030 -1.340 -0.442"], "saddle 2": ["O -1.053 0.433 0.254", "Si 0.392 0.035 -0.495", "C 1.949 0.854 0.120", "Si 1.688 2.421 1.105", "C 0.499 -1.661 -1.260", "Si 2.223 -2.305 -1.582", "C 0.376 -1.214 1.915", "Si -0.846 -2.449 2.453", "F 0.156 0.961 -1.882", "O -2.262 2.890 0.147", "O -2.282 2.252 -2.584", "O -3.283 -0.192 -1.357", "H -0.846 -0.126 1.086", "H 2.565 1.114 -0.760", "H 2.534 0.159 0.741", "H 0.895 3.415 0.331", "H 2.990 3.055 1.446", "H 0.966 2.155 2.375", "H -0.024 -2.395 -0.627", "H -0.030 -1.625 -2.228", "H 2.180 -3.626 -2.266", "H 2.989 -1.372 -2.450", "H 2.983 -2.476 -0.317", "H 0.693 -0.546 2.737", "H 1.275 -1.714 1.517", "H -2.086 -1.808 3.000", "H -0.487 -3.465 3.511", "H -1.305 -3.299 1.307", "H -1.598 3.563 0.357", "H -1.797 2.027 0.279", "H -1.408 1.821 -2.563", "H -2.354 2.626 -1.676", "H -2.561 -0.097 -0.700", "H -3.134 0.585 -1.932"], "the products' complex": ["O 0.123 -1.140 0.649", "Si -1.389 -0.650 0.606", "C -2.175 -0.829 -1.083", "Si -2.277 -2.550 -1.805", "C -1.694 1.067 1.285", "Si -0.920 1.503 2.928", "C 1.648 1.959 -0.529", "Si 0.639 2.362 -2.048", "F -2.310 -1.616 1.591", "O 2.106 -0.959 2.317", "O 1.575 -1.532 -1.486", "O 3.839 -1.348 0.147", "H 1.336 -2.403 -1.835", "H -1.605 -0.199 -1.789", "H -3.199 -0.415 -1.047", "H -0.936 -3.180 -1.925", "H -3.120 -3.439 -0.961", "H -2.880 -2.530 -3.166", "H -1.341 1.804 0.542", "H -2.787 1.210 1.368", "H 0.559 1.599 2.822", "H -1.413 2.817 3.426", "H -1.235 0.488 3.969", "H 2.689 1.726 -0.805", "H 1.226 1.087 -0.009", "H 1.204 3.532 -2.774", "H -0.765 2.692 -1.685", "H 0.601 1.217 -2.995", "H 1.294 -0.995 1.712", "H 2.128 -0.049 2.649", "H 1.655 2.811 0.168", "H 0.967 -1.396 -0.689", "H 3.329 -1.186 0.974", "H 3.127 -1.458 -0.524"], "saddle 3": ["O -1.096 0.409 0.427", "Si 0.376 0.027 -0.256", "C 1.907 0.849 0.406", "Si 1.630 2.416 1.389", "C 0.563 -1.656 -1.022", "Si -1.003 -2.394 -1.731", "C 0.210 -1.240 2.196", "Si -0.794 -2.730 2.471", "F 0.166 0.949 -1.667", "O -2.312 2.821 0.683", "O -1.317 3.383 -1.876", "O 1.110 0.186 -4.212", "H -0.944 -0.169 1.256", "H 2.549 1.102 -0.458", "H 2.468 0.145 1.038", "H 0.921 3.439 0.577", "H 2.928 3.003 1.818", "H 0.825 2.159 2.609", "H 1.294 -1.569 -1.847", "H 0.979 -2.361 -0.287", "H -0.747 -3.761 -2.261", "H -2.083 -2.495 -0.720", "H -1.513 -1.564 -2.855", "H 0.199 -0.559 3.068", "H 1.259 -1.514 1.996", "H -0.550 -3.588 3.692", "H -0.656 -3.704 1.342", "H -2.260 -2.429 2.566", "H -1.847 3.324 1.368", "H -1.858 1.941 0.659", "H -0.755 2.590 -1.934", "H -1.716 3.302 -0.980", "H 0.780 0.448 -3.332", "H 1.287 -0.763 -4.124"]}, "run_times": ["search by a learned potential (OrbMol-v2) plus a model of solvation (34 atoms): 763 s on 32 vCPUs (Intel Xeon).", "convergence of saddles, with the descents to their ends, by B3LYP-D4 in C-PCM water, in PySCF, 3 runs (34 atoms): 711 to 1,030 s each on 16 vCPUs (AMD EPYC, Intel Xeon).", "relaxation of the lowest candidates by B3LYP-D4 in C-PCM water, in PySCF, 3 runs (34 atoms): 671 to 776 s each on 16 vCPUs (Intel Xeon).", "vibrations by B3LYP-D4 in C-PCM water, in PySCF, 6 runs (34 atoms): 859 to 1,501 s each on 32 vCPUs (AMD EPYC, Intel Xeon).", "search by a learned potential (OrbMol-v2) plus a model of solvation, 3 runs (10 to 24 atoms): 43 to 170 s each on 16 vCPUs (AMD EPYC, Intel Xeon).", "relaxation of the lowest candidates by B3LYP-D4 in C-PCM water, in PySCF, 2 runs (18 to 24 atoms): 189 to 377 s each on 8 vCPUs (AMD EPYC, Intel Xeon).", "vibrations by B3LYP-D4 in C-PCM water, in PySCF, 2 runs (18 to 24 atoms): 247 to 740 s each on 16 vCPUs (AMD EPYC).", "relaxation of the lowest candidates by B3LYP-D4 in C-PCM water, in PySCF, 3 runs (2 to 10 atoms): 12 to 149 s each on 4 vCPUs (AMD EPYC, Intel Xeon).", "vibrations by B3LYP-D4 in C-PCM water, in PySCF, 3 runs (2 to 10 atoms): 7 to 75 s each on 4 vCPUs (AMD EPYC, Intel Xeon).", "search by a learned potential (OrbMol-v2) plus a model of solvation, 2 runs (2 to 8 atoms): 11 to 21 s each on 4 vCPUs (AMD EPYC, Intel Xeon).", "def2-TZVPD single points in PySCF, in four functionals in SMD water, and in ωB97M-V also in C-PCM and a vacuum, 6 runs (34 atoms): 738 to 899 s each on 8 vCPUs (AMD EPYC, Intel Xeon).", "def2-TZVPD single points in PySCF, in four functionals in SMD water, and in ωB97M-V also in C-PCM and a vacuum, 5 runs (2 to 24 atoms): 11 to 448 s each on 4 vCPUs (AMD EPYC, Intel Xeon)."]}